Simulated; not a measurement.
{"formula": "TaVP4", "space_group": "Cm", "property": "relaxed structure and formation energy", "method": {"name": "r²SCAN", "program": "dft", "known_error": "On compounds other than oxides and halides in our tests, it missed measured formation enthalpies by 0.06 eV per atom and volumes by 1.6% on average. Its competing phases and elements may have used any of our builds. Put on one zero, their energies agreed within 0.13 meV per atom in nine of ten, but about one magnetic run in fifty ended in another state."}, "notes": ["A learned potential took the relaxation's first steps, and DFT finished it. No distortion of lower symmetry was looked for, except any that an order of spins or orbitals brings, so the crystal may be unstable against one.", "The values with spin–orbit coupling rest on a further run, with no atom moved. All the others leave it out.", "The hull is built from a list of measured and predicted phases of these elements, in the same method. Most of those were relaxed by a learned potential and then loosely by DFT, which in a few left the potential's cell as it was.", "In our tests the cohesive energies of 22 transition metals missed by 0.4 eV per atom on average, and a compound carries its elements' errors in proportion.", "The states at the Fermi level are averaged over about 0.1 eV.", "A label such as P1 counts that element's sites, in the structure's order.", "The formation energy is relative to bcc Ta, bcc V and black P (measured enthalpies usually start from red P or else from white P, which lies higher).", "Our list of phases has no other structure of this formula, so none was compared."], "structure": {"cell": {"a": 8.641, "b": 3.205, "c": 7.362, "beta": 119.24}, "sites": [["Ta", "2a", 0, 0, 0], ["V", "2a", 0.3162, 0, 0.3992], ["P", "2a", 0.0138, 0, 0.6598], ["P", "2a", 0.2891, 0, 0.7146], ["P", "2a", 0.5641, 0, 0.307], ["P", "2a", 0.7625, 0, 0.1128]], "relaxed_in": "r²SCAN", "before_relaxation": {"source": "a calculated one from the Open Quantum Materials Database", "space_group": "Cm", "cell": {"a": 8.669, "b": 3.196, "c": 7.374, "beta": 119.17}, "sites": [["Ta", "2a", 0, 0, 0], ["V", "2a", 0.3152, 0, 0.3986], ["P", "2a", 0.0132, 0, 0.6589], ["P", "2a", 0.289, 0, 0.7135], ["P", "2a", 0.563, 0, 0.3089], ["P", "2a", 0.763, 0, 0.1124]]}}, "values": {"formation_energy_eV_per_atom": -0.683, "energy_above_hull_meV_per_atom": 23, "cohesive_energy_eV_per_atom": 5.05, "band_gap_eV": 0.0, "states_at_fermi_level_per_eV_per_atom": 0.06, "unenhanced_sommerfeld_coefficient_mJ_per_K2_per_mol_of_atoms": 0.13, "density_g_per_cm3": 6.64, "volume_Å3_per_atom": 14.82, "magnetic_order": "none", "formation_energy_with_spin_orbit_eV_per_atom": -0.681, "band_gap_with_spin_orbit_eV": 0.0, "states_at_fermi_level_with_spin_orbit_per_eV_per_atom": 0.05, "dimensions_of_bonding": 3, "is_polar": true, "nearest_neighbours_Å": {"P–P": 2.21, "V–P": 2.44, "Ta–P": 2.56}, "neighbours": {"Ta": "8 P (6 at 2.56 and 2 at 2.60 Å), 1 V at 2.87 Å and 2 Ta at 3.20 Å", "V": "8 P at 2.44 to 2.54 Å and 1 Ta at 2.87 Å", "P1": "3 P (1 at 2.21 and 2 at 2.70 Å), 2 V at 2.44 Å and 1 Ta at 2.56 Å", "P2": "3 P (1 at 2.21 and 2 at 2.70 Å), 1 V at 2.44 Å and 2 Ta at 2.56 Å", "P3": "3 V (2 at 2.52 and 1 at 2.54 Å), 2 Ta at 2.60 Å and 3 P (1 at 2.72 and 2 at 2.79 Å)", "P4": "2 V at 2.50 Å, 3 Ta at 2.56 Å and 3 P (1 at 2.72 and 2 at 2.79 Å)"}, "shortest_distances_of_other_pairs_Å": {"V–V": 3.2}, "lowest_mixture_of_other_formulas": [{"formula": "TaP2", "space_group": "C2/m", "share_of_atoms": 0.5, "formation_energy_eV_per_atom": -0.754, "structure_is_by_analogy": true}, {"formula": "VP2", "space_group": "C2/m", "share_of_atoms": 0.5, "formation_energy_eV_per_atom": -0.66, "structure_is_from": "the Materials Project"}], "energy_above_that_mixture_meV_per_atom": 23}, "notes_on_the_results": {"notes": ["Through its 8 P, Ta shares faces with 2 Ta and 1 V, edges with 6 V, and corners with 4 Ta. Through its 8 P, V shares faces with 1 Ta and 2 V, edges with 6 Ta, and corners with 4 V.", "No lower state came from starting with parallel spins.", "It has no gap, as the valence and conduction bands overlap, by at least 0.29 eV.", "With spin–orbit coupling it has no gap, as the valence and conduction bands overlap by at least 0.26 eV. Without it there is none, as they overlap by at least 0.29 eV. The two overlaps come from different k-points, so a change in them needn't all be the coupling's."]}, "run_times": {"relaxation_and_ground_state": ["The learned potential PET-OMat, first guess at the structure, which DFT may not use (6 atoms): 10 s on 4 vCPUs (AMD EPYC).", "r²SCAN single point, 5 runs (6 atoms): from 8 s (384 k-points, light settings) to 36 s (1,080 k-points) on 4 vCPUs, summing to 90 s.", "r²SCAN relaxation (6 atoms, 480 k-points, 6 steps): 10 s on 16 vCPUs (AMD EPYC).", "r²SCAN single point with band energies, 2 runs (6 atoms, 480 k-points): 7 s (bands at 619 k-points) and 24 s (bands at 2,482 k-points) on 16 vCPUs (AMD EPYC).", "r²SCAN single point with band energies, 2 runs (6 atoms, 480 k-points): 11 s (bands at 45 k-points) and 17 s (bands at 57 k-points) on 4 vCPUs (AMD EPYC).", "r²SCAN single point with density of states (6 atoms, 240 k-points, 1,920-point k-mesh for the density of states): 10 s on 16 vCPUs (AMD EPYC).", "r²SCAN+SOC single point with density of states (6 atoms, 240 k-points, 1,920-point k-mesh for the density of states): 41 s on 16 vCPUs (AMD EPYC).", "r²SCAN+SOC single point with band energies (6 atoms, 240 k-points, bands at 11 k-points): 10 s on 16 vCPUs (AMD EPYC).", "Together these used 36 vCPU-minutes."]}}